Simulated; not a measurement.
{"formula": "Mg14SnSi", "space_group": "P-6m2", "property": "orbital make-up of the electronic states", "method": {"name": "r²SCAN, with Löwdin's projections of the states", "program": "our DFT code", "known_error": "In our tests on 61 crystals, our DFT code and VASP agreed within 0.05 eV on a centre and 1 point on a share nine times in ten, but another choice of orbitals often changes a share by 10 to 60% of itself, and typically moves a centre by 0.1 eV, or by 0.3 for an early metal's d and 0.7 for a metal's p."}, "notes": ["Our DFT code projects the states on free atoms' orbitals, made orthogonal by Löwdin's method, and our own script averages over energy, so counts and shares are approximate.", "A shell's centre is the mean energy of the middle 80% of its filled states, over all its element's atoms, and its marks are the means around their 10% and 90% points. Its count includes its share of the bonds, so a formally empty shell has one too.", "Energies are from the Fermi level, and states are counted down to −17 eV. A shell may have gaps between its marks, so its centre is a mean and needn't be a level. Weight in a distant band can pull a mark far out, and the centre too.", "Densities of states are of both spins, and are converged to about 5%, except beside narrow peaks and in dips. Those at the Fermi level are averaged over about 0.1 eV, so beside a steep edge they take in its tail.", "These states are calculated without spin–orbit coupling, which would split Sn 5p."], "caution": "Some of these results are doubtful; see the notes after them.", "values": {"filled_shells": {"Sn 5s": {"electrons_per_atom": 1.9, "centre_eV": -7.54, "lower_mark_eV": -8.9, "upper_mark_eV": -2.7}, "Sn 5p": {"electrons_per_atom": 4.1, "centre_eV": -3.03, "lower_mark_eV": -5.4, "upper_mark_eV": -0.8}, "Si 3p": {"electrons_per_atom": 4.0, "centre_eV": -2.73, "lower_mark_eV": -5.1, "upper_mark_eV": -0.6}}, "states_at_the_fermi_level_per_eV_per_atom": 0.41, "mean_states_per_eV_per_atom_in_ranges_from_the_fermi_level": {"−1.5 to 0 eV": 0.37, "−0.3 to 0 eV": 0.38, "0 to 0.3 eV": 0.4, "0 to 1.5 eV": 0.41}, "shares_at_the_fermi_level_percent": {"Si 3p": 9, "Sn 5p": 9, "Sn 5s": 1, "the rest": 81}, "states_at_the_fermi_level_per_eV_per_atom_of_its_element": {"Sn 5s": 0.044, "Sn 5p": 0.56, "Si 3p": 0.62}}, "structure": {"cell": {"a": 6.274, "c": 10.206}, "sites": [["Mg", "2g", 0, 0, 0.2494], ["Mg", "3j", 0.8329, 0.1671, 0], ["Mg", "3k", 0.8352, 0.1648, 0.5], ["Mg", "6n", 0.4988, 0.5012, 0.2574], ["Sn", "1c", "1/3", "2/3", 0], ["Si", "1d", "1/3", "2/3", 0.5]], "relaxed_in": "r²SCAN", "starting_structure": "a calculated one from the Materials Project"}, "ground_state": {"method": "r²SCAN", "program": "our DFT code", "energy_above_hull_meV_per_atom": 95, "magnetic_order": "none"}, "notes_on_the_results": {"notes": ["Within 1.5 eV of the Fermi level the density of states, per eV and atom and averaged over about 0.1 eV, is highest (0.49) at +0.90 eV. Within 1.5 eV of the Fermi level it is lowest (0.32) at +0.45 eV.", "The rest of the states lies in shells that aren't named, such as most elements' outer s, or in no orbital, as between the atoms. At the Fermi level it is so large that the named shells are a poor description. Most metals' empty p shells aren't projected on, so their neighbours' counts and shares take in part of that weight.", "The remaining notes are on the crystal's structure and ground state.", "Learned potentials relaxed some other structures of this formula and put them higher, and DFT didn't calculate them, so one may still be lower."]}, "run_times": {"this_property": ["Our DFT code, r²SCAN single point with density of states (16 atoms, 196 k-points, 1,008-point k-mesh for the density of states): 32 s on 16 vCPUs (AMD EPYC)."]}}